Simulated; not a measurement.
{"formula": "MoCo3Al2", "space_group": "P4/mmm", "property": "electric field gradients and quadrupole couplings", "method": {"name": "r²SCAN", "program": "dft", "known_error": "In our tests on 74 crystals, none a known magnet or with a U, 83 quadrupole couplings lay typically 10% from the measured ones, but small ones can be far off, and in four salts with nearly degenerate d orbitals Fe's Mössbauer splittings were mostly 1.6 to 3 times too large."}, "notes": ["The gradients are for atoms at rest. Vzz is the tensor's principal value of largest size. A coupling is the size of eQVzz/h, for the isotope's tabulated quadrupole moment Q (Stone, IAEA, INDC(NDS)-0833, 2021). A site's number counts its element's sites in the structure's order.", "The gradients are those of the magnetic state, whose order, uneven filling of the orbitals or slight distortion can give a site a gradient or an asymmetry that the structure's symmetry forbids. Where it makes a site's atoms differ, the largest is given. An NQR line leaves out the hyperfine field of that order, which would split it.", "The remaining notes are on the crystal's structure and ground state.", "r²SCAN puts the magnetic metals Cr, Fe and Co too low in energy beside many of their compounds, so one that has been made can seem unstable, most of all where that element is among its competing phases.", "r²SCAN can give a metal moments that are too large, or that the real one lacks, and can choose the wrong order."], "caution": "Some of these results are doubtful; see the notes after them.", "values": {"sites": {"Mo": {"Vzz_1e21_V_per_m2": 2.97, "asymmetry": 0.0, "isotope": "95Mo", "quadrupole_coupling_size_MHz": 1.58, "highest_NQR_line_MHz": 0.474}, "Co1": {"Vzz_1e21_V_per_m2": 1.85, "asymmetry": 0.0, "isotope": "59Co", "quadrupole_coupling_size_MHz": 18.8, "highest_NQR_line_MHz": 4.02}, "Co2": {"Vzz_1e21_V_per_m2": 0.53, "asymmetry": 0.0, "isotope": "59Co", "quadrupole_coupling_size_MHz": 5.34, "highest_NQR_line_MHz": 1.14}, "Al": {"Vzz_1e21_V_per_m2": -0.11, "asymmetry": 0.0, "Vzz_axis": "along c", "isotope": "27Al", "quadrupole_coupling_size_MHz": 0.384, "highest_NQR_line_MHz": 0.115}}}, "structure": {"cell": {"a": 2.78, "c": 9.361}, "sites": [["Mo", "1a", 0, 0, 0], ["Co", "1d", 0.5, 0.5, 0.5], ["Co", "2h", 0.5, 0.5, 0.1833], ["Al", "2g", 0, 0, 0.3452]], "relaxed_in": "r²SCAN", "starting_structure": "a calculated one from the Alexandria database"}, "ground_state": {"method": "r²SCAN", "program": "dft", "energy_above_hull_meV_per_atom": 43, "magnetic_order": "antiferromagnetic"}, "notes_on_the_results": {"notes": ["By Löwdin's projections, Al's p orbital along the axis of Vzz holds 0.89 electrons, and the two across it 0.81 each on average. These counts move charge from anions to cations, so they compare only between sites with like neighbours, and to about 0.03 electron. In our tests an imbalance of under 0.2 electron followed the gradient poorly.", "At Mo, Co1 and Co2, a coarser mesh of k-points may change the gradient by up to a quarter, or by 0.04 × 10²¹ V/m² where it is small."]}, "run_times": {"this_property": ["r²SCAN single point with electric field gradients, 2 runs (12 atoms, spin-polarised): 24 s (675 k-points) and 36 s (1,600 k-points) on 16 vCPUs (AMD EPYC).", "r²SCAN single point (12 atoms, 784 k-points, spin-polarised): 27 s on 16 vCPUs (AMD EPYC).", "Together these used 23 vCPU-minutes."]}}